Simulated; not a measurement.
{"formula": "YNi2Cu3", "space_group": "P6/mmm", "property": "relaxed structure and formation energy", "method": {"name": "r²SCAN", "program": "dft", "known_error": "On alloys and other crystals with few anions or none in our tests, it missed measured formation enthalpies by 0.05 eV per atom and volumes by 1.5% on average. Its competing phases and elements may have used one too. Put on one zero, their energies agreed within 0.13 meV per atom in nine of ten, but about one magnetic run in fifty ended in another state."}, "notes": ["A learned potential took the relaxation's first steps, and DFT finished it. No distortion of lower symmetry was looked for, except any that an order of spins or orbitals brings, so the crystal may be unstable against one.", "The hull is built from a list of measured and predicted phases of these elements, in the same method. Most of those were relaxed by a learned potential and then loosely by DFT, which in a few left the potential's cell as it was.", "In our tests the cohesive energies of 22 transition metals missed by 0.4 eV per atom on average, and a compound carries its elements' errors in proportion.", "The states at the Fermi level are averaged over about 0.1 eV.", "The formation energy is relative to hcp Y (ferromagnetic in r²SCAN, unlike the real metal; the moments lower it by about 40 meV per atom), ferromagnetic fcc Ni and fcc Cu.", "Our list of phases has no other structure of this formula, so none was compared."], "structure": {"cell": {"a": 4.898, "c": 4.008}, "sites": [["Y", "1a", 0, 0, 0], ["Ni", "2c", "1/3", "2/3", 0], ["Cu", "3g", 0.5, 0, 0.5]], "relaxed_in": "r²SCAN", "before_relaxation": {"source": "a calculated one from the Open Quantum Materials Database", "space_group": "P6/mmm", "cell": {"a": 4.932, "c": 4.047}, "sites": [["Y", "1a", 0, 0, 0], ["Ni", "2c", "1/3", "2/3", 0], ["Cu", "3g", 0.5, 0, 0.5]]}}, "values": {"formation_energy_eV_per_atom": -0.243, "energy_above_hull_meV_per_atom": 0, "cohesive_energy_eV_per_atom": 4.43, "band_gap_eV": 0.0, "states_at_fermi_level_per_eV_per_atom": 0.35, "unenhanced_sommerfeld_coefficient_mJ_per_K2_per_mol_of_atoms": 0.84, "density_g_per_cm3": 7.91, "volume_Å3_per_atom": 13.88, "magnetic_order": "none", "dimensions_of_bonding": 3, "is_polar": false, "nearest_neighbours_Å": {"Cu–Cu": 2.45, "Ni–Cu": 2.45, "Y–Ni": 2.83}, "neighbours": {"Y": "6 Ni at 2.83 Å and 12 Cu at 3.16 Å", "Ni": "6 Cu at 2.45 Å, 3 Y at 2.83 Å and 3 Ni at 2.83 Å", "Cu": "4 Cu at 2.45 Å, 4 Ni at 2.45 Å and 4 Y at 3.16 Å [icosahedron]"}, "lowest_mixture_of_other_formulas": [{"formula": "Y2Ni5Cu5", "space_group": "Pmmm", "share_of_atoms": 0.667, "formation_energy_eV_per_atom": -0.25, "structure_is_from": "the Materials Project"}, {"formula": "YNiCu4", "space_group": "P-6m2", "share_of_atoms": 0.333, "formation_energy_eV_per_atom": -0.223, "structure_is_by_analogy": true}], "energy_above_that_mixture_meV_per_atom": -2}, "notes_on_the_results": {"notes": ["The relaxed crystal is itself among the listed phases, one built by analogy with a form of LaNi₂Cu₃.", "No lower state came from starting with parallel spins."]}, "run_times": {"relaxation_and_ground_state": ["The learned potential PET-OMat, first guess at the structure, which DFT may not use (6 atoms): 10 s on 4 vCPUs (AMD EPYC).", "r²SCAN single point, 5 runs (6 atoms): from 8 s (441 k-points, light settings) to 15 s (441 k-points, spin-polarised, light settings) on 4 vCPUs (AMD EPYC), summing to 54 s.", "r²SCAN relaxation (6 atoms, 576 k-points, 5 steps): 14 s on 4 vCPUs (AMD EPYC).", "r²SCAN single point with band energies (6 atoms, 640 k-points, bands at 224 k-points): 15 s on 4 vCPUs (AMD EPYC).", "Together these used 6.2 vCPU-minutes."]}}